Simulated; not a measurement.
{"formula": "NaNF", "space_group": "P2_1/c", "property": "refractive index and optical absorption", "method": {"name": "r²SCAN by independent particles, moved to HSE06's gap, without excitons, local fields, phonons or spin–orbit coupling", "program": "dft", "known_error": "In our tests on 54 crystals with direct gaps over 1.2 eV, it missed the refractive index measured below the gap by 3% on average, while Abbe numbers were about a quarter too high, and absorption near the edge was often only half the measured."}, "notes": ["Local fields, which are strong in a molecule or a molecular ion, would lower the index most along its bonds, and can halve the birefringence.", "The onsets rest on HSE06's gap, which is too narrow in such halides, and leave out excitons, which lower a real edge and so take back part of that error. In our tests on five, that gap lay from 1.5 eV under the measured edge of absorption to 0.3 above it.", "The remaining notes are on the crystal's structure and ground state.", "The gap in r²SCAN is typically 20 to 30% too narrow, by our tests."], "structure": {"cell": {"a": 8.569, "b": 3.234, "c": 6.359, "beta": 96.13}, "sites": [["Na", "4e", 0.1335, 0.2501, 0.394], ["N", "4e", 0.4425, 0.0649, 0.4727], ["F", "4e", 0.1366, 0.7495, 0.6448]], "relaxed_in": "r²SCAN", "starting_structure": "a calculated one from the Alexandria database"}, "values": {"refractive_index_at_long_wavelengths": 1.35, "electronic_permittivity": 1.83, "refractive_index_at_589_nm": 1.36, "refractive_index_at_589_nm_by_polarisation": {"at 11° from c": 1.31, "along b": 1.33, "at 17° from a": 1.44}, "birefringence_at_long_wavelengths": 0.119, "birefringence_at_589_nm": 0.125, "abbe_number": 74, "onset_of_direct_absorption_at_1_per_μm_eV": 6.57, "onset_above_band_gap_eV": 0.27, "onset_of_direct_absorption_at_10_per_μm_eV": 6.86, "direct_absorption_at_589_nm_per_μm": 0, "efficiency_of_an_ideal_solar_cell_0.5_μm_thick_by_direct_absorption_percent": 0.0}, "ground_state": {"method": "r²SCAN", "program": "dft", "energy_above_hull_meV_per_atom": 63, "magnetic_order": "none"}, "notes_on_the_results": {"notes": ["Every transition is moved up by 1.75 eV, which makes the least direct gap 6.30 eV, as in HSE06. That is also its band gap.", "The transition across r²SCAN's least direct gap, at Γ, is forbidden or nearly so: its Kane energy 2|p|²/m is under 0.01 eV. No transition at that point up to 3.0 eV higher has a mean Kane energy of 1 eV.", "Some polarisation reaches 1 per μm at 6.52 eV, and at 6.76 eV all of them do, a spread of 0.24 eV. The first polarisation lies along b and the last at 3° from c, 90° apart.", "Up to 13 eV, the mean ε₂, smoothed by 0.1 eV, has peaks of 0.86 at 7.1 eV and 4.8 at 12.1 eV."]}, "run_times": {"this_property": ["HSE06 single point with band energies (12 atoms, 30 k-points, bands at 7 k-points): 10 s on 16 vCPUs (Intel Xeon).", "r²SCAN single point with independent-particle optics (12 atoms, 100 k-points, 50-point k-mesh for the optics, 80 bands, k·p interpolation between the k-points): 40 s on 4 vCPUs (Intel Xeon).", "r²SCAN single point with independent-particle optics (12 atoms, 100 k-points, 1 k-point for the optics, 24 empty bands): 15 s on 4 vCPUs (Intel Xeon).", "Together these used 6.3 vCPU-minutes."]}}